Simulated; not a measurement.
{"formula": "NaFePO4", "space_group": "Pnma", "property": "lattice thermal conductivity", "of": {"temperature_K": 300}, "method": {"name": "the phonons' Boltzmann equation with three-phonon, four-phonon and isotope scattering but none by spins, and wave-like tunnelling between branches, on forces from r²SCAN+U", "program": "The DFT code, phono3py 4.13 and FourPhonon 1.3, with our own scripts for the force constants", "known_error": "In our test of r²SCAN near 300 K on 44 crystals that are bonded in three dimensions, it lay typically 13% above single crystals' measured values and 50% above polycrystals', and one in ten was off by a factor of 2. None of those was a metal or a magnet, or held hydrogen."}, "notes": ["The conductivity is a mean over directions, for the perfect lattice as it is at 0 K, whether or not that survives to this temperature.", "The force constants were fitted to the forces in 50 randomly displaced supercells, with Born charges found by perturbation theory with PBEsol+U, on the crystal as relaxed in that, with a U of 3.5 eV on Fe.", "The forces are those of the antiferromagnetic state that was calculated, at 0 K. Heat that the spins carry is left out, and so is their scattering of phonons. That scattering would lower the lattice's part, above all where the spins are disordered. In our test at 300 K, MnF₂, MnO and MnTe, and NiO and Fe₂O₃ with a U, came out at 0.7 to 1.4 times their measured conductivities, but Cr₂O₃ at 3.4 times.", "The strongest bonds set the cubic forces' share, which says little of a loosely held atom.", "The carriers' medians are weighted by the heat that each mode carries, and that of the free path needn't be the product of the other two. These medians follow whichever modes still carry the heat, so more scattering can raise them.", "Branches are counted from the lowest at each wavevector.", "The phonons' mesh has 189 wavevectors, and a listed mode's share of the heat is that of all its equivalent wavevectors together. The modes nearest Γ also stand for the longer waves that the mesh misses, so their shares, and those of the lowest frequencies, depend on the mesh.", "Tunnelling between branches is in the conductivity, and is left out of the shares of the heat and of the medians.", "An element's sites are numbered in the order in which the structure lists them.", "The heat capacity and the diffusivity too are the vibrations' alone.", "Wavevectors q are in the reciprocal axes of the conventional cell.", "The remaining notes are on the crystal's structure and ground state.", "A real form can lie above another if it is made at high pressure or temperature. DFT can also misrank two forms, as r²SCAN puts rutile above anatase, and hcp Co above bcc.", "In our tests on oxides, the gap in r²SCAN with a U missed measured ones by 0.5 eV on average, and was about as often too wide as too narrow.", "r²SCAN+U can choose the wrong magnetic order, or give one to a crystal that really has none."], "caution": "Some of these results are doubtful; see the notes after them.", "structure": {"cell": {"a": 10.4, "b": 6.209, "c": 4.966}, "sites": [["Na", "4a", 0, 0, 0], ["Fe", "4c", 0.2143, 0.25, 0.4819], ["P", "4c", 0.3928, 0.25, 0.94], ["O", "4c", 0.0322, 0.25, 0.6647], ["O", "4c", 0.3889, 0.25, 0.2475], ["O", "8d", 0.1777, 0.5531, 0.3129]], "relaxed_in": "r²SCAN+U (U = 2.5 eV on Fe)", "starting_structure": "a measured one from the Crystallography Open Database"}, "values": {"conductivity_W_per_m_K": 3.4, "conductivity_by_axis_W_per_m_K": {"a": 2.5, "b": 4.4, "c": 3.5}, "isotopically_pure_conductivity_W_per_m_K": 3.5, "conductivity_in_100_nm_grains_W_per_m_K": 2.9, "conductivity_by_axis_within_one_100_nm_grain_W_per_m_K": {"a": 2.0, "b": 3.8, "c": 2.8}, "frequency_below_which_heat_is_carried_in_100_nm_grains_cm-1": {"50%": 85, "90%": 221}, "percent_of_heat_by_the_lowest_three_branches_in_100_nm_grains": 53, "lattice_thermal_diffusivity_mm2_per_s": 1.4, "isochoric_heat_capacity_MJ_per_m3_K": 2.54, "heat_carriers": {"median_free_path_nm": 14, "median_speed_km_per_s": 3.0, "median_lifetime_ps": 3.8, "percent_of_heat_capacity_that_carries_half_the_heat": 1.1}, "frequency_below_which_heat_is_carried_cm-1": {"50%": 74, "90%": 201}, "percent_of_heat_by_frequency_cm-1": {"0 to 50": 24, "50 to 100": 43, "100 to 150": 16, "150 to 200": 7, "200 to 250": 4, "250 to 300": 2, "over 300": 4}, "percent_of_heat_by_branch": {"1": 23, "2": 22, "3": 14, "4": 6, "5": 5, "6": 3, "7 to 84": 27}, "modes_that_carry_the_most_heat": [{"branch": 3, "at": "q = (0, 0, 1/9)", "equivalent_wavevectors": 2, "frequency_cm-1": 50, "speed_km_per_s": 6.6, "lifetime_ps": 14, "percent_of_heat": 4.3}, {"branch": 1, "at": "q = (1/3, 0, 1/9)", "equivalent_wavevectors": 4, "frequency_cm-1": 42, "speed_km_per_s": 3.1, "lifetime_ps": 22, "percent_of_heat": 3.5}, {"branch": 2, "at": "q = (0, 1/7, 1/9)", "equivalent_wavevectors": 4, "frequency_cm-1": 42, "speed_km_per_s": 3.8, "lifetime_ps": 17, "percent_of_heat": 3.1}, {"branch": 4, "at": "q = (1/3, 0, 0)", "equivalent_wavevectors": 2, "frequency_cm-1": 65, "speed_km_per_s": 5.4, "lifetime_ps": 9.2, "percent_of_heat": 3.1}, {"branch": 3, "at": "q = (0, 1/7, 0)", "equivalent_wavevectors": 2, "frequency_cm-1": 53, "speed_km_per_s": 6.6, "lifetime_ps": 9.4, "percent_of_heat": 3.0}, {"branch": 1, "at": "q = (1/3, 1/7, 1/9)", "equivalent_wavevectors": 8, "frequency_cm-1": 48, "speed_km_per_s": 3.0, "lifetime_ps": 11, "percent_of_heat": 2.8}, {"branch": 2, "at": "q = (0, 1/7, 0)", "equivalent_wavevectors": 2, "frequency_cm-1": 29, "speed_km_per_s": 3.8, "lifetime_ps": 22, "percent_of_heat": 2.3}, {"branch": 2, "at": "q = (1/3, 1/7, 1/9)", "equivalent_wavevectors": 8, "frequency_cm-1": 57, "speed_km_per_s": 3.6, "lifetime_ps": 5.3, "percent_of_heat": 1.9}], "heat_capacity_weighted_anharmonic_linewidth_percent_of_frequency": 2.6, "cubic_forces_at_classical_thermal_displacements_percent_of_harmonic": 14, "four_phonon_percent_of_heat_carrying_phonons_scattering": 11, "tunnelling_percent_of_conductivity": 15}, "ground_state": {"method": "r²SCAN+U", "program": "dft", "energy_above_hull_meV_per_atom": 7, "magnetic_order": "antiferromagnetic"}, "notes_on_the_results": {"notes": ["Those differ slightly, which adds to the error of any difference between the runs, and can by itself fail a check.", "The conductivity would be 11% higher without four-phonon scattering, and unchanged in the relaxation-time approximation.", "Our own correction for the longest sound waves, which phono3py's mesh samples poorly, gives 12% of the conductivity.", "The grains' walls are taken to scatter every phonon. The conductivity in grains includes 0.51 W/(m K) of tunnelling, which was calculated again with the walls' scattering added to the modes' widths. The values by axis within one grain include tunnelling.", "Tunnelling isn't calculated again for the mean values without four-phonon scattering and with one isotope of each element, but is held at 0.51 W/(m K).", "By the fitted force constants, the lowest optical mode at Γ is 61 cm⁻¹, with 33% of its kinetic energy on Na, 29% on O (21% on O3), 26% on Fe and 12% on P; and the lowest mode of the waves that double the cell, at q = (1/2, 0, 0), is 50 cm⁻¹, moving the atoms mostly along b, with 35% of its kinetic energy on O (21% on O3), 30% on Fe, 17% on P and 17% on Na. A mode can be low because its atoms are heavy, so these shares needn't show which atom is held most loosely.", "A separate calculation of its harmonic spectrum, by frozen waves, found no imaginary mode at its own wavevectors.", "The remaining notes are on the crystal's structure and ground state.", "The crystal lies 7 meV per atom above another structure of this formula, a measured one (COD 4001804) in space group Pnma too but with its atoms arranged differently."]}, "run_times": {"this_property": ["Drawing of randomly displaced supercells: 2 s on 4 vCPUs (AMD EPYC).", "r²SCAN+U single point, 52 runs (spin-polarised): from 27 s (112 atoms, 2 k-points) to 5.0 min (140 atoms, 6 k-points) on 16 vCPUs (AMD EPYC), summing to 63 min.", "r²SCAN+U single point, 2 runs (112 atoms, spin-polarised): 12 min (3 k-points) and 15 min (6 k-points) on 16 vCPUs (AMD EPYC).", "PBEsol+U single point, 2 runs (28 atoms, 36 k-points, spin-polarised): 28 to 35 s each on 4 vCPUs (AMD EPYC).", "PBEsol+U single point (28 atoms, 120 k-points, spin-polarised): 26 s on 16 vCPUs (AMD EPYC).", "PBEsol+U search for the lowest filling of the orbitals (28 atoms, 8 k-points, spin-polarised, light settings): 33 s on 4 vCPUs (AMD EPYC).", "PBEsol+U relaxation (28 atoms, 36 k-points, spin-polarised, 6 steps): 42 s on 16 vCPUs (AMD EPYC).", "PBEsol+U single point with band energies, 2 runs (28 atoms, 120 k-points, spin-polarised): 28 s (bands at 8 k-points) and 40 s (bands at 72 k-points) on 16 vCPUs (AMD EPYC).", "PBEsol+U DFPT permittivity and Born charges with their ground state (28 atoms, 36 k-points, spin-polarised): 6.0 min on 16 vCPUs (AMD EPYC).", "phono3py and FourPhonon, phonon Boltzmann transport with three-phonon scattering and randomly sampled four-phonon processes, after a fit of force constants to given forces (28 atoms, 189 three-phonon q-points): 6.2 min on 16 vCPUs (AMD EPYC).", "Together these used 28 vCPU-hours."]}}